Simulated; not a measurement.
{"formula": "YNb(PO4)2(SO4)", "space_group": "Cc", "property": "orbital make-up of the electronic states", "method": {"name": "r²SCAN, with Löwdin's projections of the states", "program": "our DFT code", "known_error": "In our tests on 61 crystals, our DFT code and VASP agreed within 0.05 eV on a centre and 1 point on a share nine times in ten, but another choice of orbitals often changes a share by 10 to 60% of itself, and typically moves a centre by 0.1 eV, or by 0.3 for an early metal's d and 0.7 for a metal's p."}, "notes": ["Our DFT code projects the states on free atoms' orbitals, made orthogonal by Löwdin's method, and our own script averages over energy, so counts and shares are approximate.", "A shell's centre is the mean energy of the middle 80% of its filled states, over all its element's atoms, and its marks are the means around their 10% and 90% points. Its count includes its share of the bonds, so a formally empty shell has one too.", "What a shell has below the lowest energy that is counted, as in the 2s bands of N, O and F, is left out, so its count can be short.", "Energies are from the valence-band top, and states are counted down to −12 eV. A shell may have gaps between its marks, so its centre is a mean and needn't be a level. Weight in a distant band can pull a mark far out, and the centre too.", "The shares of the highest filled and the lowest empty state are means over any states that are degenerate with them. Those within 0.3 eV can differ, since a flatter band nearby can outweigh that state.", "The rest of the states lies in shells that aren't named, such as most elements' outer s, or in no orbital, as between the atoms. Most metals' empty p shells aren't projected on, so their neighbours' counts and shares take in part of that weight.", "The d shell of Y is wide enough to take in part of the neighbours' states, so its weight in the filled states can be too high.", "The remaining notes are on the crystal's structure and ground state.", "The gap in r²SCAN is typically 20 to 30% too narrow, by our tests."], "values": {"filled_shells": {"Y 4d": {"electrons_per_atom": 1.1, "centre_eV": -3.8, "lower_mark_eV": -7.4, "upper_mark_eV": -1.1}, "Nb 4d": {"electrons_per_atom": 2.5, "centre_eV": -4.93, "lower_mark_eV": -8.8, "upper_mark_eV": -1.9}, "P 3p": {"electrons_per_atom": 1.0, "centre_eV": -5.04, "lower_mark_eV": -7.1, "upper_mark_eV": -2.1}, "S 3p": {"electrons_per_atom": 1.2, "centre_eV": -6.82, "lower_mark_eV": -7.8, "upper_mark_eV": -3.8}, "O 2p": {"electrons_per_atom": 4.9, "centre_eV": -3.08, "lower_mark_eV": -7.0, "upper_mark_eV": -0.7}}, "shares_within_0.3_eV_of_the_valence_band_top_percent": {"O 2p": 97, "Nb 4d": 1, "Y 4d": 1, "P 3p": 1, "the rest": 1}, "shares_within_0.3_eV_of_the_conduction_band_bottom_percent": {"Nb 4d": 68, "O 2p": 23, "P 3p": 2, "S 3p": 1, "the rest": 6}, "shares_of_the_highest_filled_state_percent": {"O 2p": 97, "the rest": 1}, "shares_of_the_lowest_empty_state_percent": {"Nb 4d": 69, "O 2p": 21, "P 3p": 3, "the rest": 7}}, "structure": {"cell": {"a": 15.516, "b": 8.941, "c": 9.257, "beta": 124.94}, "sites": [["Y", "4a", -0.0037, 0.2493, -0.0095], ["Nb", "4a", 0.217, 0.2614, 0.6495], ["P", "4a", 0.1259, 0.4718, 0.8345], ["P", "4a", 0.4655, 0.3673, 0.8286], ["S", "4a", 0.2442, 0.0814, 0.3399], ["O", "4a", 0.0509, 0.4373, 0.1764], ["O", "4a", 0.0769, 0.3584, 0.8848], ["O", "4a", 0.0673, 0.2112, 0.4883], ["O", "4a", 0.1588, 0.1605, 0.1888], ["O", "4a", 0.2013, 0.4218, 0.4962], ["O", "4a", 0.2013, 0.3873, 0.798], ["O", "4a", 0.2312, 0.0834, 0.8046], ["O", "4a", 0.2432, 0.106, 0.498], ["O", "4a", 0.3437, 0.1262, 0.3714], ["O", "4a", 0.3686, 0.2798, 0.8005], ["O", "4a", 0.4606, 0.4735, 0.3739], ["O", "4a", 0.4617, 0.3515, 0.6648]], "relaxed_in": "r²SCAN", "starting_structure": "a calculated one from the Materials Project"}, "ground_state": {"method": "r²SCAN", "program": "our DFT code", "energy_above_hull_meV_per_atom": 42, "magnetic_order": "none"}, "run_times": {"this_property": ["Our DFT code, r²SCAN single point with density of states (34 atoms, 4×4×4 k-mesh, 8×8×8 k-mesh for the density of states): 3.3 min on 16 vCPUs (AMD EPYC)."]}}